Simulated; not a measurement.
{"formula": "RbO3", "space_group": "P2_1/c", "property": "orbital make-up of the electronic states", "method": {"name": "r²SCAN, with Löwdin's projections of the states", "program": "our DFT code", "known_error": "In our tests on 61 crystals, our DFT code and VASP agreed within 0.05 eV on a centre and 1 point on a share nine times in ten, but another choice of orbitals often changes a share by 10 to 60% of itself, and typically moves a centre by 0.1 eV, or by 0.3 for an early metal's d and 0.7 for a metal's p."}, "notes": ["Our DFT code projects the states on free atoms' orbitals, made orthogonal by Löwdin's method, and our own script averages over energy, so counts and shares are approximate.", "A shell's centre is the mean energy of the middle 80% of its filled states, over all its element's atoms, and its marks are the means around their 10% and 90% points. Its count includes its share of the bonds, so a formally empty shell has one too.", "What a shell has below the lowest energy that is counted, as in the 2s bands of N, O and F, is left out, so its count can be short.", "Energies are from the valence-band top, and states are counted down to −12 eV, or −17 for Rb 4p. A shell may have gaps between its marks, so its centre is a mean and needn't be a level. Weight in a distant band can pull a mark far out, and the centre too.", "The shares of the highest filled and the lowest empty state are means over any states that are degenerate with them. Those within 0.3 eV can differ, since a flatter band nearby can outweigh that state.", "The rest of the states lies in shells that aren't named, such as most elements' outer s, or in no orbital, as between the atoms. Most metals' empty p shells aren't projected on, so their neighbours' counts and shares take in part of that weight.", "These states are calculated without spin–orbit coupling, which would split Rb 4p.", "The remaining notes are on the crystal's structure and ground state.", "r²SCAN can choose the wrong magnetic order, or give one to a crystal that really has none."], "caution": "The crystal's structure or ground state is in some doubt; see the notes after the results.", "values": {"filled_shells": {"Rb 4p": {"electrons_per_atom": 6.0, "centre_eV": -9.49, "lower_mark_eV": -9.7, "upper_mark_eV": -9.0}, "O 2p": {"electrons_per_atom": 4.0, "centre_eV": -3.82, "lower_mark_eV": -7.6, "upper_mark_eV": -0.7}}, "shares_within_0.3_eV_of_the_valence_band_top_percent": {"O 2p": 98, "the rest": 2}, "shares_within_0.3_eV_of_the_conduction_band_bottom_percent": {"O 2p": 97, "the rest": 3}, "shares_of_the_highest_filled_state_percent": {"O 2p": 98, "the rest": 2}, "shares_of_the_lowest_empty_state_percent": {"O 2p": 96, "the rest": 4}}, "structure": {"cell": {"a": 6.426, "b": 5.964, "c": 8.756, "beta": 122.49}, "sites": [["Rb", "4e", 0.2267, 0.2443, 0.0851], ["O", "4e", 0.0955, 0.5627, 0.7901], ["O", "4e", 0.2828, 0.7057, 0.8885], ["O", "4e", 0.3201, 0.7493, 0.5525]], "relaxed_in": "r²SCAN", "starting_structure": "a calculated one from the Materials Project"}, "ground_state": {"method": "r²SCAN", "program": "our DFT code", "energy_above_hull_meV_per_atom": 42, "magnetic_order": "antiferromagnetic"}, "notes_on_the_results": {"notes": ["The highest energy at which Rb 4p holds most of the states is −9.25 eV, and the next band begins 1.45 eV above that.", "The remaining notes are on the crystal's structure and ground state.", "Where a spin is spread over several atoms, as here, the gap in r²SCAN was typically about half of HSE06's in our tests."]}, "run_times": {"this_property": ["Our DFT code, r²SCAN single point with density of states (16 atoms, 80 k-points, 720-point k-mesh for the density of states, spin-polarised): 1.7 min on 16 vCPUs (AMD EPYC)."]}}